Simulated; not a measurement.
{"formula": "Ag2HgGeSe3S", "space_group": "Cm", "property": "electronic permittivity and Born charges", "method": {"name": "HSE06 perturbation theory, with the ions held, on the structure from r²SCAN+rVV10", "program": "dft", "known_error": "In our tests of HSE06 on 19 crystals without moments, the electronic permittivity was typically 2% from the measured one, and at worst 35% too low."}, "notes": ["The structure's stability wasn't tested in HSE06.", "The remaining notes are on the crystal's structure and ground state.", "The ground state's two gaps alone don't show whether spin–orbit coupling has inverted the bands.", "r²SCAN+rVV10 puts Cu's and Ag's filled d levels too high, so such a compound's gap is typically 0.6 to 1.1 eV too narrow, and can close."], "caution": "Some of these results are doubtful; see the notes after them.", "values": {"electronic_permittivity": null, "refractive_index": null, "principal_refractive_indices": null, "birefringence": null, "reflectance_below_the_gap": null, "electronic_polarisability_Å3_per_formula_unit": null, "electronic_permittivity_tensor": null, "born_charges_e": null}, "structure": {"cell": {"a": 8.22, "b": 8.215, "c": 7.163, "beta": 124.36}, "sites": [["Ag", "4b", 0, 0.2247, 0], ["Hg", "2a", 0.5639, 0, 0.4905], ["Ge", "2a", 1.0341, 0, 0.4805], ["Se", "2a", 0.6824, 0, 0.2178], ["Se", "4b", 0.1245, 0.2282, 0.7252], ["S", "2a", 0.1595, 0, 0.276]], "relaxed_in": "r²SCAN+rVV10", "starting_structure": "a calculated one from the Open Quantum Materials Database"}, "ground_state": {"method": "r²SCAN+rVV10", "program": "dft", "energy_above_hull_meV_per_atom": 23, "magnetic_order": "none"}, "notes_on_the_results": {"notes": ["The numbers that follow are only as calculated, and are too unsure to count as results. The response to a field didn't converge with the k-points of our usual mesh, and no finer one was run.", "Electronic permittivity ε∞, with the ions held: 8.05 along b, and from 7.19 to 7.30 in the plane of a and c, with a mean of 7.51. Well below the gap and above the vibrations, the mean gives a refractive index of 2.741, and the birefringence is 0.155.", "Born charges in e, as means over directions: Ag +1.17, Hg +2.75 (principal values +1.85, +3.04 and +3.37), Ge +2.81 (principal values +2.44, +2.97 and +3.01), Se1 −1.88 (principal values −2.55, −1.81 and −1.28), Se2 −1.91 (principal values −2.97, −1.58 and −1.18), S −2.19 (principal values −3.35, −1.72 and −1.50).", "Where the gap without exact exchange is narrow or closed, as it is here, HSE06's electronic permittivity can be far off.", "Spin–orbit coupling may invert the bands, and these values, which leave it out, could then be far off.", "The remaining notes are on the crystal's structure and ground state.", "The crystal's relaxation moved far from the starting structure."]}, "run_times": {"this_property": ["HSE06 single point (8 atoms, 45 k-points): 1.7 min on 16 vCPUs (Intel Xeon).", "HSE06 DFPT permittivity and Born charges with their ground state (8 atoms, 45 k-points): 8.4 min on 16 vCPUs (AMD EPYC).", "Together these used 2.7 vCPU-hours."]}}